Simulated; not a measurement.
{"formula": "TaIrSe4", "space_group": "Cm", "property": "relaxed structure and formation energy", "method": {"name": "r²SCAN+rVV10", "program": "dft", "known_error": "On layered crystals in our tests, it missed measured formation enthalpies by 0.08 eV per atom and volumes by 1.9% on average. Its competing phases and elements may have used any of our builds. Put on one zero, their energies agreed within 0.13 meV per atom in nine of ten, but about one magnetic run in fifty ended in another state."}, "notes": ["The values with spin–orbit coupling rest on a further run, with no atom moved. All the others leave it out.", "The hull is built from a list of measured and predicted phases of these elements, in the same method. Most of those were relaxed by a learned potential and then loosely by DFT, which in a few left the potential's cell as it was.", "In our tests the cohesive energies of 22 transition metals missed by 0.4 eV per atom on average, and a compound carries its elements' errors in proportion.", "A label such as Se1 counts that element's sites, in the structure's order.", "The formation energy is relative to fcc Ir, bcc Ta and trigonal Se.", "With spin–orbit coupling a gap in r²SCAN+rVV10 is usually too narrow, so it needn't be nearer the real one than the gap without."], "caution": "Some of these results are doubtful; see the notes after them.", "values": {"formation_energy_eV_per_atom": -0.738, "energy_above_hull_meV_per_atom": 10, "cohesive_energy_eV_per_atom": 5.2, "band_gap_eV": 0.53, "gap_is_direct": false, "least_direct_gap_eV": 0.7, "density_g_per_cm3": 8.66, "volume_Å3_per_atom": 22.02, "magnetic_order": "none", "formation_energy_with_spin_orbit_eV_per_atom": -0.733, "band_gap_with_spin_orbit_eV": 0.42, "least_direct_gap_with_spin_orbit_eV": 0.62, "dimensions_of_bonding": 2, "is_polar": true, "nearest_neighbours_Å": {"Ta–Se": 2.45, "Ir–Se": 2.5}, "neighbours": {"Ir": "6 Se (2 at 2.50, 2 at 2.53 and 2 at 2.54 Å) and 2 Ta at 2.94 Å [IrSe₆ octahedron, angles 83 to 108°]", "Ta": "6 Se at 2.45 to 2.70 Å and 2 Ir at 2.94 Å [TaSe₆ octahedron, uneven bonds, angles 77 to 110°; 1 more Se at 3.64 Å]", "Se1": "1 Ir at 2.53 Å and 2 Ta at 2.65 Å", "Se2": "2 Ir at 2.50 Å and 1 Ta at 2.70 Å", "Se3": "1 Ta at 2.45 Å and 2 Ir at 2.54 Å", "Se4": "1 Ir at 2.53 Å and 2 Ta at 2.55 Å"}, "shortest_distances_of_other_pairs_Å": {"Ir–Ir": 3.6, "Ta–Ta": 3.6}, "lowest_mixture_of_other_formulas": [{"formula": "IrSe2", "space_group": "Pnma", "share_of_atoms": 0.5, "formation_energy_eV_per_atom": -0.414, "structure_is_from": "the Materials Project"}, {"formula": "TaSe2", "space_group": "P6_3/mmc", "share_of_atoms": 0.5, "formation_energy_eV_per_atom": -0.938, "structure_is_from": "the Materials Project"}], "energy_above_that_mixture_meV_per_atom": -62}, "structure": {"cell": {"a": 12.976, "b": 3.595, "c": 5.847, "beta": 104.41}, "sites": [["Ir", "2a", 0, 0, 0], ["Ta", "2a", 0.4908, 0, 0.598], ["Se", "2a", 0.1027, 0, 0.4283], ["Se", "2a", 0.394, 0, 0.1318], ["Se", "2a", 0.6336, 0, 0.9621], ["Se", "2a", 0.8543, 0, 0.6221]], "relaxed_in": "r²SCAN+rVV10", "before_relaxation": {"source": "a calculated one from the Alexandria database", "space_group": "Cm", "cell": {"a": 13.858, "b": 3.627, "c": 5.896, "beta": 102.01}, "sites": [["Ir", "2a", 0, 0, 0], ["Ta", "2a", 0.491, 0, 0.6003], ["Se", "2a", 0.0959, 0, 0.4199], ["Se", "2a", 0.4015, 0, 0.1432], ["Se", "2a", 0.6246, 0, 0.9502], ["Se", "2a", 0.863, 0, 0.6364]]}}, "notes_on_the_results": {"notes": ["DFT reaches this structure both by itself and after a learned potential has taken the relaxation's first steps. No distortion of lower symmetry was looked for, except any that an order of spins or orbitals brings, so the crystal may be unstable against one.", "With a gap as narrow as this crystal's, r²SCAN+rVV10 can put the wrong valley lowest, as it does in Ge.", "Through its 6 Se, Ir shares edges with 2 Ir and 4 Ta. Through its 6 Se, Ta shares edges with 4 Ir and 2 Ta.", "The strongest bonds, judged by their lengths, form layers, and the shortest contact between those is Se–Se at 3.65 Å.", "The crystal lies 10 meV per atom above another structure of this formula, one built by analogy with a form of TaIrTe₄, in space group Pmn2_1. That structure has a formation energy of −0.748 eV per atom and 21.9 Å³ per atom, and is listed with 24 atoms in its primitive cell. On its own mesh of k-points, that structure's gap is 0.4 eV in r²SCAN+rVV10 (a full calculation, which looks between those k-points, may find it up to 1 eV narrower, or closed).", "No moments survive from a start with parallel spins.", "The band gap is indirect, from a point near k = (0.09, 0.07, −0.07) to the zone-boundary point k = (0, 0, 0.5). The least direct gap lies at a point near k = (0.19, 0, −0.25). Here k is in the reciprocal axes of the conventional cell.", "At its size, the gap in r²SCAN+rVV10 is typically 20 to 40% too narrow, by our tests, and can be under half the real one."]}, "run_times": {"relaxation_and_ground_state": ["The learned potential PET-MAD, first guess at the structure, which DFT may not use (6 atoms): 12 s on 4 vCPUs (AMD EPYC).", "r²SCAN+rVV10 single point, 5 runs (6 atoms): from 8 s (96 k-points) to 23 s (384 k-points) on 4 vCPUs (AMD EPYC), summing to 76 s.", "r²SCAN+rVV10 relaxation, 3 runs (6 atoms): from 15 s (160 k-points, 5 steps) to 30 s (135 k-points, 16 steps) on 16 vCPUs (AMD EPYC), summing to 62 s.", "r²SCAN+rVV10 relaxation, 2 runs (6 atoms, 80 k-points): 11 s (6 steps) and 15 s (7 steps) on 4 vCPUs (AMD EPYC).", "r²SCAN+rVV10 single point with band energies (6 atoms, 200 k-points, bands at 280 k-points): 14 s on 16 vCPUs (AMD EPYC).", "r²SCAN+rVV10 single point with band energies, 2 runs (6 atoms, 200 k-points): 18 s (bands at 42 k-points) and 18 s (bands at 27 k-points) on 4 vCPUs (AMD EPYC).", "r²SCAN+rVV10+SOC single point with band energies, 2 runs (6 atoms, 96 k-points): 11 s (bands at 14 k-points) and 16 s (with a search for the band edges over many further k-points) on 16 vCPUs (AMD EPYC).", "Together these used 37 vCPU-minutes."]}}